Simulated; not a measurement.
{"formula": "NbAu8", "space_group": "I4/mmm", "property": "orbital make-up of the electronic states", "method": {"name": "r²SCAN, with Löwdin's projections of the states", "program": "our DFT code", "known_error": "In our tests on 61 crystals, our DFT code and VASP agreed within 0.05 eV on a centre and 1 point on a share nine times in ten, but another choice of orbitals often changes a share by 10 to 60% of itself, and typically moves a centre by 0.1 eV, or by 0.3 for an early metal's d and 0.7 for a metal's p."}, "notes": ["Our DFT code projects the states on free atoms' orbitals, made orthogonal by Löwdin's method, and our own script averages over energy, so counts and shares are approximate.", "A shell's centre is the mean energy of the middle 80% of its filled states, over all its element's atoms, and its marks are the means around their 10% and 90% points. Its count includes its share of the bonds, so a formally empty shell has one too.", "Energies are from the Fermi level, and states are counted down to −12 eV, or −17 for Nb 4d. A shell may have gaps between its marks, so its centre is a mean and needn't be a level. Weight in a distant band can pull a mark far out, and the centre too.", "Densities of states are of both spins, and are converged to about 5%, except beside narrow peaks and in dips. Those at the Fermi level are averaged over about 0.1 eV, so beside a steep edge they take in its tail.", "These states are calculated without spin–orbit coupling, which would split Au 5d."], "caution": "Some of these results are doubtful; see the notes after them.", "structure": {"cell": {"a": 10.574, "c": 2.863}, "sites": [["Nb", "2a", 0, 0, 0], ["Au", "8h", 0.3352, 0.3352, 0], ["Au", "8i", 0.3339, 0, 0]], "relaxed_in": "r²SCAN", "starting_structure": "a calculated one from the Alexandria database"}, "values": {"filled_shells": {"Nb 4d": {"electrons_per_atom": 4.3, "centre_eV": -2.52, "lower_mark_eV": -6.1, "upper_mark_eV": -0.3}, "Au 5d": {"electrons_per_atom": 9.7, "centre_eV": -4.49, "lower_mark_eV": -6.4, "upper_mark_eV": -2.5}}, "states_at_the_fermi_level_per_eV_per_atom": 0.41, "mean_states_per_eV_per_atom_in_ranges_from_the_fermi_level": {"−1.5 to 0 eV": 0.45, "−0.3 to 0 eV": 0.41, "0 to 0.3 eV": 0.42, "0 to 1.5 eV": 0.46}, "shares_at_the_fermi_level_percent": {"Nb 4d": 39, "Au 5d": 20, "the rest": 40}, "states_at_the_fermi_level_per_eV_per_atom_of_its_element": {"Nb 4d": 1.46, "Au 5d": 0.094}}, "ground_state": {"method": "r²SCAN", "program": "our DFT code", "energy_above_hull_meV_per_atom": 73, "magnetic_order": "none"}, "notes_on_the_results": {"notes": ["Within 1.5 eV of the Fermi level the density of states, per eV and atom and averaged over about 0.1 eV, is highest (0.63) at +0.95 eV. Within 1.5 eV of the Fermi level it is lowest (0.35) at the upper end of that range.", "The rest of the states lies in shells that aren't named, such as most elements' outer s, or in no orbital, as between the atoms. At the Fermi level it is so large that the named shells are a poor description. Most metals' empty p shells aren't projected on, so their neighbours' counts and shares take in part of that weight."]}, "run_times": {"this_property": ["Our DFT code, r²SCAN single point with density of states (9 atoms, 13×13×13 k-mesh, 24×24×24 k-mesh for the density of states): 58 s on 16 vCPUs (AMD EPYC)."]}}